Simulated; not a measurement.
{"formula": "KBaPuO4", "space_group": "I4mm", "property": "altermagnetism and spin splitting", "method": {"name": "r²SCAN+U (U = 1 eV on Pu)", "program": "dft", "known_error": "Its classing of a given order agreed with a second analysis for all 137 antiferromagnets in our tests, so it is as sure as the calculated order and structure."}, "notes": ["These values belong to the calculated collinear order, which may well not be the real one, and another order would have others.", "In the calculated order, spins are opposed in all of the Pu–Pu pairs at 4.37 Å and in none at 6.18 Å. The real crystal's pattern can be another.", "The values leave out spin–orbit coupling.", "The remaining notes are on the crystal's structure and ground state.", "The moments on plutonium are the spins alone, without the orbital moment, which opposes the spin and is usually as large or larger. The real moments on plutonium, and their order, may be quite different, or they may vanish.", "With spin–orbit coupling a gap in r²SCAN+U is usually too narrow, so it needn't be nearer the real one than the gap without.", "r²SCAN+U can choose the wrong magnetic order, or give one to a crystal that really has none."], "values": {"is_altermagnet": false, "largest_spin_moment_within_a_sphere_μB": 2.68}, "structure": {"cell": {"a": 4.368, "c": 13.186}, "sites": [["K", "2a", 0, 0, 0], ["Ba", "2a", 0, 0, 0.2945], ["Pu", "2a", 0, 0, 0.6433], ["O", "2a", 0, 0, 0.4903], ["O", "2a", 0, 0, 0.7988], ["O", "4b", 0, 0.5, 0.1542]], "relaxed_in": "r²SCAN+U (U = 1 eV on Pu)", "starting_structure": "a calculated one from the Alexandria database"}, "ground_state": {"method": "r²SCAN+U", "program": "dft", "energy_above_hull_meV_per_atom": 0, "magnetic_order": "antiferromagnetic"}, "notes_on_the_results": {"notes": ["It isn't an altermagnet, since a translation takes one spin's atoms to the other's, which makes the two spins' bands the same at every k-point. None of the orders that were searched is one."]}}